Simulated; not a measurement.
{"material": "amorphous SiO₂/largely crystalline HfO₂ with an oxide layer of 75% Ce and 25% Ta", "family": "dipole layers between amorphous silica and largely crystalline hafnia", "design": {"dopant": "Ce", "codopant": "Ta", "share": 25}, "added_cations_1e14_per_cm2": {"Ce": 5.44, "Ta": 1.81}, "method": "Learned potentials made this structure. NEP89 quenched the two films, and PET-MAD relaxed them, and then, with every mass set to 25 u, melted the middle of the stack at 5000 K, held it at 3200 K for 4.5 ps, cooled it to 1400 K in 9 ps and then to 100 K, and relaxed it. r²SCAN at 500 eV (PAW, Γ point, dipole correction) then relaxed it for up to 12 steps, towards 0.12 eV/Å. Atoms tagged 0 stayed where the potentials put them, and those tagged 2 moved as one body. The undoped stacks' and crystalline oxides' values were calculated beforehand in the DFT code, with the same PAW files. A threshold shift is the vacuum step of a blank, which is the same stack with a layer of HfO₂, less this stack's.", "check_against_measurements": "This method missed its check: for six elements, differences between mean shifts were 0.32 V off, where 0.25 was allowed and predicting no change gives 0.44. That supports a large change's direction, and not its size. The other quantities are unchecked. No measured shift was compared for Ce.", "limits": "There is no silicon channel, gate metal or fixed charge, and the layer was put at the interface by hand. The potentials have no explicit long-range electrostatics. PET-MAD's energies favour large dipoles more than r²SCAN's do, so it probably exaggerates differences between layers. The slab's free faces can set its gap. The melt's height is fixed by an assumed volume for each oxide, which the added thickness mostly repeats.", "note": "This is one small glass. Its step scatters from glass to glass by 0.6 to 1.2 V, depending on the layer, so only the mean of many is a prediction. A state's shares are as the DFT code divides it among the atoms, and another division would give other shares.", "zero_of_the_shifts": "The blank only adds HfO₂ to HfO₂, which should shift nothing, yet its vacuum step lies 0.26 ± 0.05 V from that of the stack with no layer, for an unknown cause. So the zero of these shifts is unsure by about that much, and those from the blank were mostly more negative than the measured ones.", "threshold_shift_of_all_cells_V": {"mean": -0.373, "standard_error": 0.055, "cells": 120, "mean_from_the_stack_with_no_layer": -0.098}, "r2SCAN": {"vacuum_step_hafnia_less_silica_eV": -0.875, "slab_gap_eV": 0.995, "highest_filled_state_shares": {"O": 0.96, "Si": 0.0, "Hf": 0.04, "Ce": 0.0, "Ta": 0.0}, "lowest_empty_state_shares": {"O": 0.04, "Si": 0.0, "Hf": 0.0, "Ce": 0.96, "Ta": 0.0}, "threshold_shift_V": -0.71, "largest_force_left_eV_per_angstrom": 0.113, "dopants": {"Ce": {"effective_coordination_number": 4.57, "oxygen_bond_angstrom": 2.232, "share_of_its_oxygens_on_Si": 0.35, "share_of_its_oxygens_on_Hf": 0.61}, "Ta": {"effective_coordination_number": 4.54, "oxygen_bond_angstrom": 1.901, "share_of_its_oxygens_on_Si": 0.3, "share_of_its_oxygens_on_Hf": 0.8}}, "Si_O_Si_bridges": 39, "oxygens_on_one_Si": 19, "O_O_bonds": 0}, "structure_from_the_learned_potentials": {"cell_angstrom": [10.5, 10.5, 30.0], "elements": "O O Si O O O O Si O O O Si O O O Si O Si Si O O O O O O O Si O Si Si O O O Si O O Si O Si O Si O O O O Si O O Si O Si O O O O Si O O Si O O Si Si O O Si Si O Si Si O O O Hf O Hf O Hf Hf Hf Hf Hf O O O O O Hf O O O O O O O Hf O Hf O Hf O Hf O O Hf O Hf O Hf O O O Hf O O O O Hf O O O O O Hf O Hf Hf O O O Hf O Hf O O O O Hf O Hf O O O O Ce O O O Ta Ce O O O O Ce O O O Ce O Ce O O Ce O O O Ta O", "tags": "0111011001111001111101001101100101010000011001100000110001111011000011011112221212222212111212112221222111221211112221221212112112111111222221211111111111111111111111111", "positions_angstrom": [[8.967, 6.445, 8.439], [4.602, 1.879, 17.99], [3.507, 3.204, 11.518], [4.925, 6.779, 9.966], [9.405, 0.626, 8.325], [2.58, 5.56, 15.028], [9.447, 8.076, 15.714], [9.169, 3.607, 6.57], [5.308, 5.463, 5.611], [6.467, 8.08, 14.985], [0.14, 0.98, 14.852], [9.651, 9.342, 11.463], [5.196, 8.428, 11.794], [7.286, 8.563, 8.202], [1.901, 3.538, 7.852], [1.887, 8.3, 12.891], [6.993, 1.583, 9.617], [2.103, 4.402, 9.181], [8.536, 1.033, 9.685], [3.23, 9.538, 10.14], [4.008, 9.13, 7.691], [3.701, 4.646, 9.248], [6.119, 5.39, 8.044], [0.86, 5.498, 9.112], [5.242, 0.395, 11.557], [10.381, 0.42, 12.071], [3.455, 10.267, 8.687], [8.81, 2.819, 15.938], [4.177, 9.65, 11.494], [6.698, 5.622, 6.492], [3.082, 10.198, 5.53], [9.658, 8.467, 9.933], [2.336, 0.606, 7.863], [3.164, 2.536, 17.618], [7.866, 4.524, 6.145], [2.969, 1.793, 12.062], [9.377, 0.523, 6.698], [7.292, 7.122, 6.136], [1.704, 3.716, 6.249], [3.676, 7.601, 5.396], [1.979, 0.696, 6.268], [3.026, 9.553, 12.682], [3.777, 4.366, 12.6], [3.804, 6.419, 7.576], [4.608, 0.813, 9.21], [2.285, 4.068, 15.567], [4.103, 1.316, 20.319], [8.884, 2.026, 6.246], [8.414, 7.812, 9.113], [9.402, 3.874, 8.155], [4.685, 5.792, 8.767], [0.396, 0.261, 6.12], [2.091, 3.714, 10.669], [6.034, 6.119, 12.313], [2.661, 4.949, 5.686], [9.754, 5.168, 9.06], [0.123, 4.007, 5.887], [9.509, 5.04, 10.666], [7.915, 10.046, 19.81], [8.267, 2.09, 12.88], [9.39, 2.208, 10.422], [7.172, 8.71, 6.568], [9.653, 1.926, 11.997], [4.937, 2.888, 10.773], [8.358, 9.813, 6.199], [4.127, 9.036, 6.075], [3.829, 6.07, 5.993], [2.122, 2.226, 5.692], [6.007, 7.195, 11.097], [5.535, 1.443, 10.327], [5.762, 9.239, 5.902], [8.442, 10.328, 10.726], [6.082, 2.206, 15.333], [9.096, 2.823, 20.219], [8.946, 8.882, 19.173], [3.84, 9.419, 23.069], [0.338, 5.538, 24.549], [2.087, 1.582, 24.173], [5.828, 7.912, 16.887], [7.335, 4.175, 23.079], [5.49, 2.923, 19.864], [2.088, 6.834, 24.177], [9.078, 5.585, 22.598], [7.34, 7.982, 24.604], [9.076, 0.334, 22.586], [0.338, 7.98, 24.6], [5.614, 8.38, 19.016], [0.338, 4.172, 23.075], [7.776, 0.125, 15.76], [0.901, 3.879, 16.435], [7.265, 6.647, 20.525], [5.591, 8.304, 22.789], [7.384, 6.813, 17.778], [2.087, 5.584, 22.594], [0.399, 6.405, 19.939], [0.12, 1.836, 16.656], [7.335, 2.73, 24.602], [7.337, 9.421, 23.07], [9.084, 3.058, 22.786], [8.792, 6.763, 19.317], [9.087, 8.304, 22.786], [0.337, 9.42, 23.071], [7.332, 0.288, 24.544], [2.421, 3.311, 18.878], [3.84, 5.814, 17.955], [0.488, 9.02, 21.0], [9.083, 1.584, 24.172], [5.586, 3.058, 22.788], [1.939, 7.567, 20.555], [5.589, 5.586, 22.596], [6.811, 0.28, 18.894], [9.803, 5.936, 17.437], [2.382, 2.381, 20.75], [3.802, 8.922, 20.936], [3.839, 0.285, 24.543], [2.089, 3.055, 22.783], [0.338, 2.728, 24.595], [8.156, 9.028, 14.634], [5.585, 0.335, 22.584], [3.838, 7.979, 24.6], [9.113, 0.697, 20.007], [2.088, 8.305, 22.785], [8.897, 4.701, 19.381], [5.589, 6.834, 24.182], [5.352, 5.877, 16.405], [6.488, 1.026, 16.978], [5.586, 1.58, 24.173], [7.164, 4.604, 14.65], [7.042, 2.755, 18.151], [0.33, 0.287, 24.542], [5.507, 7.453, 20.744], [1.523, 8.457, 14.462], [0.457, 4.687, 18.528], [0.442, 3.476, 20.87], [3.899, 3.743, 20.998], [7.209, 3.172, 20.875], [7.334, 5.538, 24.56], [9.086, 6.835, 24.182], [3.834, 2.727, 24.602], [3.838, 4.171, 23.076], [2.085, 0.332, 22.59], [3.715, 6.546, 19.96], [3.838, 5.537, 24.552], [5.367, 4.627, 18.79], [0.57, 5.235, 12.165], [0.615, 8.506, 11.903], [2.382, 2.896, 14.5], [2.584, 6.87, 12.563], [7.622, 2.856, 14.531], [7.157, 4.695, 17.216], [5.222, 9.964, 16.937], [1.894, 5.897, 17.747], [8.732, 8.896, 12.762], [3.893, 7.693, 17.288], [0.641, 6.94, 15.821], [10.374, 0.061, 17.546], [1.464, 0.866, 19.759], [3.514, 3.85, 16.68], [4.537, 5.988, 13.741], [10.124, 2.75, 18.434], [4.084, 9.988, 18.935], [2.18, 1.479, 16.941], [0.235, 2.943, 12.636], [1.686, 1.093, 13.576], [10.461, 5.86, 13.906], [7.128, 9.33, 21.005], [1.817, 8.784, 18.889], [0.329, 10.006, 19.273], [7.42, 7.393, 10.394]]}, "structure_after_r2SCAN": {"cell_angstrom": [10.5, 10.5, 30.0], "elements": "O O Si O O O O Si O O O Si O O O Si O Si Si O O O O O O O Si O Si Si O O O Si O O Si O Si O Si O O O O Si O O Si O Si O O O O Si O O Si O O Si Si O O Si Si O Si Si O O O Hf O Hf O Hf Hf Hf Hf Hf O O O O O Hf O O O O O O O Hf O Hf O Hf O Hf O O Hf O Hf O Hf O O O Hf O O O O Hf O O O O O Hf O Hf Hf O O O Hf O Hf O O O O Hf O Hf O O O O Ce O O O Ta Ce O O O O Ce O O O Ce O Ce O O Ce O O O Ta O", "tags": "0111011001111001111101001101100101010000011001100000110001111011000011011112221212222212111212112221222111221211112221221212112112111111222221211111111111111111111111111", "positions_angstrom": [[8.967, 6.445, 8.439], [4.135, 1.492, 17.655], [3.412, 3.077, 11.533], [4.916, 6.832, 9.92], [9.405, 0.626, 8.325], [2.146, 5.442, 15.024], [9.064, 7.847, 15.558], [9.169, 3.607, 6.57], [5.308, 5.463, 5.611], [6.053, 7.678, 14.74], [-0.224, 0.834, 14.533], [9.618, 9.32, 11.408], [5.217, 8.411, 11.793], [7.286, 8.563, 8.202], [1.901, 3.538, 7.852], [1.837, 8.21, 12.898], [6.947, 1.576, 9.608], [2.094, 4.394, 9.189], [8.481, 1.002, 9.64], [3.228, 9.529, 10.144], [4.008, 9.13, 7.691], [3.684, 4.674, 9.295], [6.119, 5.39, 8.044], [0.86, 5.498, 9.112], [5.217, 0.364, 11.578], [10.315, 0.38, 11.941], [3.455, 10.267, 8.687], [8.304, 2.503, 15.722], [4.154, 9.611, 11.507], [6.698, 5.622, 6.492], [3.082, 10.198, 5.53], [9.679, 8.46, 9.902], [2.336, 0.606, 7.863], [2.715, 2.176, 17.297], [7.866, 4.524, 6.145], [2.848, 1.645, 11.998], [9.377, 0.523, 6.698], [7.292, 7.122, 6.136], [1.704, 3.716, 6.249], [3.676, 7.601, 5.396], [1.979, 0.696, 6.268], [3.01, 9.439, 12.703], [3.695, 4.213, 12.652], [3.804, 6.419, 7.576], [4.608, 0.813, 9.21], [1.842, 3.912, 15.409], [3.684, 0.912, 19.989], [8.884, 2.026, 6.246], [8.414, 7.812, 9.113], [9.402, 3.874, 8.155], [4.685, 5.792, 8.767], [0.396, 0.261, 6.12], [2.051, 3.647, 10.656], [5.984, 6.042, 12.222], [2.661, 4.949, 5.686], [9.754, 5.168, 9.06], [0.123, 4.007, 5.887], [9.496, 5.015, 10.659], [7.536, 9.645, 19.459], [8.056, 1.934, 12.69], [9.325, 2.188, 10.356], [7.172, 8.71, 6.568], [9.513, 1.852, 11.92], [4.874, 2.837, 10.822], [8.358, 9.813, 6.199], [4.127, 9.036, 6.075], [3.829, 6.07, 5.993], [2.122, 2.226, 5.692], [5.998, 7.18, 11.063], [5.512, 1.416, 10.349], [5.762, 9.239, 5.902], [8.37, 10.278, 10.661], [5.642, 1.785, 14.942], [8.639, 2.407, 19.951], [8.567, 8.466, 18.866], [3.392, 9.085, 22.74], [-0.11, 5.204, 24.22], [1.639, 1.249, 23.843], [5.421, 7.607, 16.688], [6.887, 3.841, 22.75], [5.021, 2.534, 19.571], [1.64, 6.501, 23.848], [8.63, 5.252, 22.268], [6.892, 7.649, 24.274], [8.628, 0.001, 22.256], [-0.11, 7.647, 24.27], [5.183, 8.065, 18.746], [-0.111, 3.838, 22.745], [7.351, -0.241, 15.473], [0.459, 3.581, 16.239], [6.8, 6.252, 20.248], [5.142, 7.971, 22.459], [6.959, 6.447, 17.554], [1.638, 5.25, 22.264], [-0.089, 5.986, 19.8], [-0.343, 1.509, 16.374], [6.887, 2.396, 24.272], [6.889, 9.087, 22.74], [8.636, 2.725, 22.456], [8.413, 6.374, 19.135], [8.639, 7.971, 22.456], [-0.112, 9.086, 22.741], [6.884, -0.046, 24.214], [1.932, 2.829, 18.584], [3.422, 5.482, 17.73], [0.081, 8.648, 20.676], [8.635, 1.251, 23.842], [5.138, 2.725, 22.458], [1.482, 7.141, 20.302], [5.141, 5.253, 22.266], [6.532, -0.169, 18.428], [9.442, 5.684, 17.294], [1.953, 1.938, 20.456], [3.3, 8.595, 20.598], [3.391, -0.049, 24.213], [1.641, 2.722, 22.453], [-0.11, 2.394, 24.265], [7.787, 8.685, 14.394], [5.137, 0.002, 22.254], [3.39, 7.646, 24.27], [8.733, 0.289, 19.692], [1.64, 7.972, 22.456], [8.405, 4.297, 19.066], [5.141, 6.5, 23.852], [4.914, 5.615, 16.151], [6.004, 0.663, 16.649], [5.137, 1.247, 23.843], [6.64, 4.31, 14.479], [6.535, 2.379, 17.849], [-0.119, -0.046, 24.213], [5.096, 7.115, 20.472], [1.389, 8.364, 14.457], [0.008, 4.284, 18.319], [-0.004, 3.091, 20.537], [3.425, 3.346, 20.663], [6.75, 2.758, 20.553], [6.886, 5.204, 24.23], [8.638, 6.502, 23.852], [3.386, 2.394, 24.272], [3.39, 3.838, 22.747], [1.636, -0.001, 22.26], [3.324, 6.207, 19.724], [3.389, 5.204, 24.222], [4.938, 4.276, 18.513], [0.47, 5.085, 12.228], [0.595, 8.515, 11.913], [2.01, 2.878, 14.228], [2.537, 6.774, 12.615], [7.179, 2.574, 14.27], [6.758, 4.36, 17.037], [4.731, 9.609, 16.628], [1.49, 5.524, 17.72], [8.655, 8.808, 12.656], [3.455, 7.397, 17.091], [0.367, 6.858, 15.776], [10.008, -0.318, 17.193], [1.16, 0.385, 19.373], [3.082, 3.568, 16.483], [4.529, 5.84, 13.71], [9.639, 2.351, 18.163], [3.508, 9.546, 18.589], [1.756, 1.185, 16.476], [0.009, 2.918, 12.589], [1.548, 0.919, 13.531], [10.195, 5.797, 13.871], [6.718, 8.992, 20.667], [1.295, 8.286, 18.518], [-0.088, 9.598, 18.923], [7.426, 7.372, 10.389]]}, "run_times": ["melt and quench of 2 cells with the learned potential PET-MAD, 64 runs (169 atoms): 2,068 to 5,326 s each on 4 vCPUs (AMD EPYC, Intel Xeon).", "r²SCAN relaxation, 127 runs (169 atoms): 461 to 5,617 s each on 16 vCPUs (AMD EPYC, Intel Xeon).", "HSE06 single point, 4 runs (169 atoms): 771 to 1,297 s each on 16 vCPUs (AMD EPYC, Intel Xeon)."]}